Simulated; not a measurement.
{"formula": "Fe4PdAl5", "space_group": "P4/mmm", "property": "orbital make-up of the electronic states", "method": {"name": "r²SCAN, with Löwdin's projections of the states", "program": "our DFT code", "known_error": "In our tests on 61 crystals, our DFT code and VASP agreed within 0.05 eV on a centre and 1 point on a share nine times in ten, but another choice of orbitals often changes a share by 10 to 60% of itself, and typically moves a centre by 0.1 eV, or by 0.3 for an early metal's d and 0.7 for a metal's p."}, "notes": ["Our DFT code projects the states on free atoms' orbitals, made orthogonal by Löwdin's method, and our own script averages over energy, so counts and shares are approximate.", "A shell's centre is the mean energy of the middle 80% of its filled states, over all its element's atoms, and its marks are the means around their 10% and 90% points. Its count includes its share of the bonds, so a formally empty shell has one too.", "Energies are from the Fermi level, and states are counted down to −12 eV, or −17 for Al 3p. A shell may have gaps between its marks, so its centre is a mean and needn't be a level. Weight in a distant band can pull a mark far out, and the centre too.", "Densities of states are of both spins, and are converged to about 5%, except beside narrow peaks and in dips. Those at the Fermi level are averaged over about 0.1 eV, so beside a steep edge they take in its tail.", "The rest of the states lies in shells that aren't named, such as most elements' outer s, or in no orbital, as between the atoms. Most metals' empty p shells aren't projected on, so their neighbours' counts and shares take in part of that weight.", "The remaining notes are on the crystal's structure and ground state.", "r²SCAN puts the magnetic metals Cr, Fe and Co too low in energy beside many of their compounds, so one that has been made can seem unstable, most of all where that element is among its competing phases.", "r²SCAN can give a metal moments that are too large, or that the real one lacks, and can choose the wrong order."], "structure": {"cell": {"a": 2.982, "c": 14.273}, "sites": [["Fe", "2g", 0, 0, 0.2098], ["Fe", "2g", 0, 0, 0.4056], ["Pd", "1a", 0, 0, 0], ["Al", "1d", 0.5, 0.5, 0.5], ["Al", "2h", 0.5, 0.5, 0.1125], ["Al", "2h", 0.5, 0.5, 0.3038]], "relaxed_in": "r²SCAN", "starting_structure": "a calculated one from the Alexandria database"}, "values": {"filled_shells": {"Fe 3d": {"electrons_per_atom": 7.0, "centre_eV": -2.23, "lower_mark_eV": -4.3, "upper_mark_eV": -0.6}, "Pd 4d": {"electrons_per_atom": 9.4, "centre_eV": -4.13, "lower_mark_eV": -6.0, "upper_mark_eV": -2.2}, "Al 3p": {"electrons_per_atom": 2.3, "centre_eV": -4.14, "lower_mark_eV": -8.0, "upper_mark_eV": -1.2}}, "states_at_the_fermi_level_per_eV_per_atom": 0.46, "mean_states_per_eV_per_atom_in_ranges_from_the_fermi_level": {"−1.5 to 0 eV": 0.8, "−0.3 to 0 eV": 0.49, "0 to 0.3 eV": 0.45, "0 to 1.5 eV": 0.52}, "shares_at_the_fermi_level_percent": {"Fe 3d": 71, "Al 3p": 16, "Pd 4d": 3, "the rest": 10}, "states_at_the_fermi_level_per_eV_per_atom_of_its_element": {"Fe 3d": 0.81, "Pd 4d": 0.16, "Al 3p": 0.14}}, "ground_state": {"method": "r²SCAN", "program": "our DFT code", "energy_above_hull_meV_per_atom": 42, "magnetic_order": "antiferromagnetic"}, "notes_on_the_results": {"notes": ["Within 1.5 eV of the Fermi level the density of states, per eV and atom and averaged over about 0.1 eV, is highest (1.09) at −1.10 eV. Within 1.5 eV of the Fermi level it is lowest (0.42) at −0.35 eV."]}, "run_times": {"this_property": ["Our DFT code, r²SCAN single point with density of states (20 atoms, 243 k-points, 1,280-point k-mesh for the density of states, spin-polarised): 46 s on 16 vCPUs (AMD EPYC)."]}}